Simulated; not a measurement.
{"formula": "La3YSn2", "space_group": "Ibam", "property": "magnetic moments under pressure", "method": {"name": "r²SCAN, from cells of slightly less and more volume with the shape and atoms relaxed, at 0 K", "program": "dft", "known_error": "In our tests of r²SCAN on three strongly magnetic metals, the net moment's fall with pressure was within 12% of the measured one in two of them, but three times too small in YFe₂, and in 29 crystals whose d ln m/d ln V was 1 or more, another meta-GGA found no magnetic order in half, and typically differed by a factor of two in the rest."}, "notes": ["The values leave out spin–orbit coupling.", "The remaining notes are on the crystal's structure and ground state.", "r²SCAN can give a metal moments that are too large, or that the real one lacks, and can choose the wrong order."], "structure": {"cell": {"a": 6.727, "b": 17.713, "c": 6.753}, "sites": [["La", "4a", 0, 0, 0.25], ["La", "8j", 0.2499, 0.1801, 0], ["Y", "4b", 0.5, 0, 0.25], ["Sn", "8j", 0.2391, 0.3697, 0]], "relaxed_in": "r²SCAN", "starting_structure": "a calculated one from the Alexandria database"}, "values": {"log_moment_slope_with_log_volume": 0.67, "hydrostatic_bulk_modulus_GPa": 47.0}, "ground_state": {"method": "r²SCAN", "program": "dft", "energy_above_hull_meV_per_atom": 26, "magnetic_order": "ferromagnetic"}, "notes_on_the_results": {"notes": ["With 2% less and more volume (steps of 0.02 in ln V), and the shape and atoms relaxed, in the same magnetic order, the pressure changes by +0.97 and −0.90 GPa, which is a bulk modulus of 47.0 GPa. Each 1% of volume changes a by 0.42%, b by 0.19% and c by 0.40%.", "The integral of the spin density's size, which is 0.63 μB per atom, changes by −1.41% when squeezed and by +1.25% when stretched, so d ln m/d ln V is 0.67. The net moment changes by −0.045 and +0.038 μB per formula unit."]}, "run_times": {"this_property": ["r²SCAN relaxation in a fixed cell, 8 runs (12 atoms, 240 k-points, spin-polarised): from 55 s (2 steps) to 3.2 min (3 steps) on 16 vCPUs (Intel Xeon), summing to 13 min."]}}